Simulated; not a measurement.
{"material": "amorphous SiO₂/largely crystalline HfO₂ with an oxide layer of 75% B and 25% La", "family": "dipole layers between amorphous silica and largely crystalline hafnia", "design": {"dopant": "B", "codopant": "La", "share": 25}, "added_cations_1e14_per_cm2": {"B": 5.44, "La": 1.81}, "method": "Learned potentials made this structure. NEP89 quenched the two films, and PET-MAD relaxed them, and then, with every mass set to 25 u, melted the middle of the stack at 5000 K, held it at 3200 K for 4.5 ps, cooled it to 1400 K in 9 ps and then to 100 K, and relaxed it. r²SCAN at 500 eV (PAW, Γ point, dipole correction) then relaxed it for up to 12 steps, towards 0.12 eV/Å. Atoms tagged 0 stayed where the potentials put them, and those tagged 2 moved as one body. The undoped stacks' and crystalline oxides' values were calculated beforehand in the DFT code, with the same PAW files. A threshold shift is the vacuum step of a blank, which is the same stack with a layer of HfO₂, less this stack's.", "check_against_measurements": "This method missed its check: for six elements, differences between mean shifts were 0.32 V off, where 0.25 was allowed and predicting no change gives 0.44. That supports a large change's direction, and not its size. The other quantities are unchecked.", "limits": "There is no silicon channel, gate metal or fixed charge, and the layer was put at the interface by hand. The potentials have no explicit long-range electrostatics. PET-MAD's energies favour large dipoles more than r²SCAN's do, so it probably exaggerates differences between layers. The slab's free faces can set its gap. The melt's height is fixed by an assumed volume for each oxide, which the added thickness mostly repeats.", "note": "This is one small glass. Its step scatters from glass to glass by 0.6 to 1.2 V, depending on the layer, so only the mean of many is a prediction. A state's shares are as the DFT code divides it among the atoms, and another division would give other shares.", "zero_of_the_shifts": "The blank only adds HfO₂ to HfO₂, which should shift nothing, yet its vacuum step lies 0.26 ± 0.05 V from that of the stack with no layer, for an unknown cause. So the zero of these shifts is unsure by about that much, and those from the blank were mostly more negative than the measured ones.", "threshold_shift_of_all_cells_V": {"mean": -0.348, "standard_error": 0.078, "cells": 126, "mean_from_the_stack_with_no_layer": -0.085}, "r2SCAN": {"vacuum_step_hafnia_less_silica_eV": -1.3, "slab_gap_eV": 4.085, "highest_filled_state_shares": {"O": 0.95, "Si": 0.0, "Hf": 0.04, "B": 0.01, "La": 0.0}, "lowest_empty_state_shares": {"O": 0.4, "Si": 0.0, "Hf": 0.6, "B": 0.0, "La": 0.0}, "threshold_shift_V": -0.38, "largest_force_left_eV_per_angstrom": 0.075, "dopants": {"B": {"effective_coordination_number": 2.81, "oxygen_bond_angstrom": 1.353, "share_of_its_oxygens_on_Si": 0.19, "share_of_its_oxygens_on_Hf": 0.62}, "La": {"effective_coordination_number": 5.18, "oxygen_bond_angstrom": 2.402, "share_of_its_oxygens_on_Si": 0.4, "share_of_its_oxygens_on_Hf": 0.6}}, "Si_O_Si_bridges": 43, "oxygens_on_one_Si": 10, "O_O_bonds": 0}, "structure_from_the_learned_potentials": {"cell_angstrom": [10.5, 10.5, 29.0], "elements": "O O Si O O Si O Si Si O O O Si O O O O O O O O O O Si O O O O O Si Si O Si Si O O O O Si O O O O Si Si O Si Si Si O O Si Si O Si O O O Si O O O Si O Si O O Si O O O Si O O Hf O O O Hf O Hf O O O O O O Hf O O Hf O O O O O Hf O Hf O Hf O Hf O Hf Hf O Hf Hf Hf O Hf O O Hf O O Hf O Hf O Hf O O O O O O O O Hf Hf O Hf O O O O Hf O Hf O O O O O O B B B O O O B O La O B O La O O O B", "tags": "10111001000001111011110001100110010111100010001010000010110100100001101012122121121112211211112112221122221222212121212211221221111211122221121211111111111111111111", "positions_angstrom": [[6.849, 7.669, 11.386], [4.267, 9.809, 8.806], [1.798, 0.842, 11.879], [10.19, 3.108, 13.649], [0.566, 1.836, 11.544], [1.011, 0.326, 6.759], [6.202, 9.382, 6.886], [7.694, 0.256, 12.147], [4.406, 6.244, 7.228], [1.91, 1.123, 5.658], [3.037, 5.492, 7.618], [6.726, 3.792, 5.198], [10.164, 8.204, 6.646], [1.009, 6.333, 10.02], [8.625, 0.595, 13.442], [2.728, 1.533, 13.048], [9.087, 3.613, 11.28], [7.624, 4.59, 7.616], [2.348, 8.474, 9.918], [6.302, 9.973, 12.558], [4.68, 0.853, 17.632], [2.597, 0.536, 10.507], [8.337, 10.475, 7.876], [10.288, 6.881, 9.188], [7.386, 8.302, 8.925], [2.035, 3.987, 9.408], [8.405, 9.735, 11.062], [5.408, 3.419, 7.48], [9.9, 5.67, 8.182], [2.99, 7.616, 11.143], [5.75, 8.474, 12.233], [10.489, 1.35, 7.464], [3.357, 1.663, 6.184], [1.881, 5.11, 10.562], [8.288, 2.269, 6.545], [1.123, 4.406, 11.809], [3.215, 5.994, 10.953], [3.233, 10.18, 14.959], [7.994, 8.275, 10.429], [9.252, 4.658, 5.694], [2.946, 2.609, 7.465], [0.332, 9.541, 6.033], [4.361, 8.419, 11.433], [2.288, 4.052, 7.794], [7.985, 3.82, 6.226], [8.599, 2.178, 9.18], [7.904, 2.834, 10.466], [4.647, 9.438, 7.265], [2.74, 9.93, 9.326], [0.233, 6.815, 6.011], [1.908, 10.267, 7.983], [6.268, 4.406, 8.469], [8.918, 1.454, 7.783], [4.84, 5.424, 5.862], [2.752, 1.197, 14.644], [10.433, 8.205, 8.26], [2.025, 7.719, 12.444], [6.683, 3.806, 9.928], [7.622, 9.087, 7.54], [9.231, 7.255, 10.358], [4.16, 0.255, 6.412], [5.475, 5.844, 8.436], [10.48, 3.274, 12.066], [4.175, 7.852, 7.018], [10.364, 5.351, 6.65], [8.543, 8.26, 6.487], [1.026, 4.237, 6.792], [5.159, 1.693, 16.323], [7.023, 6.16, 13.692], [4.233, 2.712, 5.268], [7.304, 1.655, 11.406], [5.255, 3.833, 5.883], [2.178, 5.517, 15.29], [6.644, 0.665, 23.742], [8.049, 4.179, 17.01], [6.647, 4.164, 23.751], [1.393, 0.663, 23.742], [7.734, 0.992, 18.948], [2.688, 9.405, 23.373], [3.994, 5.768, 18.859], [6.046, 5.996, 19.549], [9.414, 2.412, 21.982], [5.376, 0.407, 20.115], [7.824, 4.496, 15.106], [1.21, 9.973, 12.523], [9.086, 7.664, 23.794], [6.692, 5.911, 21.79], [5.358, 2.246, 19.139], [6.751, 5.487, 17.826], [6.689, 9.414, 21.784], [2.175, 5.896, 19.721], [0.503, 2.372, 18.166], [5.989, 9.116, 18.127], [5.251, 7.844, 20.167], [6.693, 2.421, 21.788], [1.169, 1.068, 15.187], [9.693, 1.609, 14.79], [1.441, 5.909, 21.79], [2.691, 2.408, 23.376], [6.645, 7.666, 23.743], [7.108, 9.65, 19.628], [9.93, 5.14, 16.519], [7.94, 9.411, 23.368], [4.161, 9.407, 21.982], [0.027, 0.662, 22.268], [7.941, 2.41, 23.372], [5.286, 6.311, 15.434], [7.941, 5.911, 23.375], [2.69, 5.906, 23.377], [0.026, 7.661, 22.269], [3.834, 7.658, 23.8], [1.638, 9.362, 16.206], [3.839, 4.157, 23.802], [5.7, 4.082, 20.098], [5.275, 7.659, 22.272], [2.49, 7.997, 19.654], [4.163, 5.909, 21.989], [9.621, 0.98, 18.13], [1.393, 7.658, 23.745], [0.03, 4.162, 22.272], [5.881, 2.982, 17.124], [1.022, 9.43, 19.639], [9.085, 0.659, 23.793], [9.412, 9.413, 21.976], [9.361, 6.058, 14.09], [3.833, 0.653, 23.795], [1.443, 2.418, 21.789], [2.672, 0.18, 19.655], [3.524, 2.852, 18.974], [1.258, 4.151, 20.225], [4.066, 9.31, 19.088], [5.28, 4.161, 22.276], [8.901, 2.264, 16.536], [1.738, 2.278, 19.666], [0.96, 8.466, 14.354], [4.166, 2.411, 21.988], [1.439, 9.41, 21.786], [9.089, 4.16, 23.796], [5.275, 0.659, 22.27], [10.373, 7.621, 20.073], [0.473, 6.43, 15.252], [1.396, 4.161, 23.75], [0.116, 0.748, 20.137], [9.413, 5.912, 21.986], [0.593, 7.777, 16.682], [9.172, 9.312, 18.998], [0.817, 10.242, 17.789], [5.91, 6.635, 14.291], [8.12, 5.556, 14.288], [9.137, 8.017, 19.562], [3.32, 8.846, 17.233], [6.056, 0.794, 15.383], [7.89, 7.536, 19.725], [10.347, 5.052, 17.855], [3.765, 2.245, 15.484], [3.851, 4.944, 16.582], [7.728, 8.468, 15.591], [1.406, 8.741, 13.094], [5.388, 7.806, 13.676], [5.326, 9.14, 15.827], [9.34, 4.559, 18.619], [1.112, 5.542, 18.112], [9.378, 10.293, 16.12], [8.56, 9.348, 15.836]]}, "structure_after_r2SCAN": {"cell_angstrom": [10.5, 10.5, 29.0], "elements": "O O Si O O Si O Si Si O O O Si O O O O O O O O O O Si O O O O O Si Si O Si Si O O O O Si O O O O Si Si O Si Si Si O O Si Si O Si O O O Si O O O Si O Si O O Si O O O Si O O Hf O O O Hf O Hf O O O O O O Hf O O Hf O O O O O Hf O Hf O Hf O Hf O Hf Hf O Hf Hf Hf O Hf O O Hf O O Hf O Hf O Hf O O O O O O O O Hf Hf O Hf O O O O Hf O Hf O O O O O O B B B O O O B O La O B O La O O O B", "tags": "10111001000001111011110001100110010111100010001010000010110100100001101012122121121112211211112112221122221222212121212211221221111211122221121211111111111111111111", "positions_angstrom": [[6.856, 7.592, 11.385], [4.267, 9.809, 8.806], [1.57, 0.682, 11.839], [10.109, 2.945, 13.64], [0.406, 1.735, 11.444], [1.011, 0.326, 6.759], [6.202, 9.382, 6.886], [7.541, 0.205, 12.065], [4.406, 6.244, 7.228], [1.91, 1.123, 5.658], [3.037, 5.492, 7.618], [6.726, 3.792, 5.198], [10.164, 8.204, 6.646], [0.964, 6.277, 10.055], [8.418, 0.539, 13.385], [2.447, 1.335, 13.057], [8.98, 3.561, 11.321], [7.624, 4.59, 7.616], [2.348, 8.352, 9.799], [6.159, 9.901, 12.421], [4.398, 0.466, 17.472], [2.484, 0.379, 10.538], [8.337, 10.475, 7.876], [10.288, 6.881, 9.188], [7.386, 8.302, 8.925], [1.991, 3.947, 9.391], [8.347, 9.712, 11.034], [5.408, 3.419, 7.48], [9.9, 5.67, 8.182], [2.942, 7.514, 11.069], [5.685, 8.372, 12.157], [10.489, 1.35, 7.464], [3.357, 1.663, 6.184], [1.81, 5.023, 10.58], [8.288, 2.269, 6.545], [1.031, 4.291, 11.799], [3.157, 5.882, 10.962], [2.857, 9.914, 14.906], [7.976, 8.242, 10.429], [9.252, 4.658, 5.694], [2.946, 2.609, 7.465], [0.332, 9.541, 6.033], [4.34, 8.281, 11.299], [2.288, 4.052, 7.794], [7.985, 3.82, 6.226], [8.599, 2.178, 9.18], [7.839, 2.796, 10.452], [4.647, 9.438, 7.265], [2.725, 9.852, 9.31], [0.233, 6.815, 6.011], [1.908, 10.267, 7.983], [6.268, 4.406, 8.469], [8.918, 1.454, 7.783], [4.84, 5.424, 5.862], [2.411, 0.947, 14.635], [10.433, 8.205, 8.26], [1.995, 7.695, 12.367], [6.65, 3.797, 9.92], [7.622, 9.087, 7.54], [9.235, 7.255, 10.355], [4.16, 0.255, 6.412], [5.475, 5.844, 8.436], [10.378, 3.16, 12.06], [4.175, 7.852, 7.018], [10.364, 5.351, 6.65], [8.543, 8.26, 6.487], [1.026, 4.237, 6.792], [4.84, 1.402, 16.217], [6.65, 5.807, 13.548], [4.233, 2.712, 5.268], [7.176, 1.6, 11.316], [5.255, 3.833, 5.883], [1.856, 5.264, 15.076], [6.181, 0.177, 23.644], [7.721, 3.884, 16.87], [6.184, 3.676, 23.654], [0.93, 0.175, 23.645], [7.28, 0.54, 18.864], [2.225, 8.917, 23.276], [3.623, 5.31, 18.723], [5.635, 5.536, 19.444], [8.951, 1.925, 21.885], [4.928, -0.081, 20.015], [7.519, 4.14, 14.935], [0.901, 9.826, 12.435], [8.622, 7.177, 23.697], [6.229, 5.423, 21.692], [5.035, 1.778, 19.043], [6.372, 5.125, 17.713], [6.226, 8.926, 21.687], [1.814, 5.403, 19.622], [0.097, 1.916, 18.107], [5.535, 8.638, 18.059], [4.811, 7.36, 20.09], [6.23, 1.933, 21.69], [0.84, 0.848, 15.177], [9.426, 1.496, 14.773], [0.978, 5.421, 21.692], [2.228, 1.92, 23.278], [6.182, 7.178, 23.646], [6.658, 9.172, 19.543], [9.635, 4.825, 16.33], [7.477, 8.923, 23.271], [3.698, 8.919, 21.885], [-0.436, 0.174, 22.171], [7.478, 1.923, 23.275], [4.941, 6.165, 15.281], [7.478, 5.424, 23.278], [2.226, 5.418, 23.28], [-0.437, 7.174, 22.172], [3.371, 7.171, 23.702], [1.242, 9.034, 16.106], [3.376, 3.669, 23.704], [5.312, 3.624, 19.998], [4.812, 7.171, 22.175], [2.042, 7.507, 19.572], [3.7, 5.421, 21.892], [9.195, 0.56, 18.059], [0.929, 7.17, 23.648], [-0.434, 3.674, 22.175], [5.544, 2.656, 17.049], [0.569, 8.948, 19.535], [8.622, 0.171, 23.696], [8.949, 8.925, 21.879], [9.0, 5.744, 13.898], [3.37, 0.166, 23.698], [0.98, 1.93, 21.691], [2.227, -0.321, 19.559], [3.167, 2.301, 18.949], [0.913, 3.676, 20.091], [3.616, 8.808, 19.032], [4.817, 3.673, 22.179], [8.504, 1.972, 16.517], [1.36, 1.786, 19.581], [0.638, 8.207, 14.178], [3.702, 1.923, 21.891], [0.976, 8.922, 21.688], [8.625, 3.672, 23.698], [4.811, 0.171, 22.172], [9.905, 7.161, 19.979], [0.131, 6.126, 15.032], [0.933, 3.673, 23.653], [-0.335, 0.26, 20.047], [8.95, 5.424, 21.888], [0.209, 7.424, 16.497], [8.71, 8.834, 18.86], [0.373, 9.805, 17.71], [5.632, 6.448, 14.162], [7.774, 5.219, 14.117], [8.68, 7.56, 19.457], [2.892, 8.473, 17.146], [5.691, 0.526, 15.218], [7.437, 7.075, 19.655], [10.043, 4.735, 17.668], [3.415, 1.991, 15.47], [3.53, 4.678, 16.375], [7.394, 8.223, 15.499], [1.181, 8.594, 12.982], [5.283, 7.7, 13.583], [4.946, 8.886, 15.789], [9.02, 4.285, 18.44], [0.822, 5.15, 17.957], [9.059, 10.05, 15.97], [8.241, 9.099, 15.7]]}, "run_times": ["melt and quench of 2 cells with the learned potential PET-MAD, 64 runs (164 atoms): 2,804 to 8,060 s each on 4 vCPUs (AMD EPYC, Intel Xeon).", "r²SCAN relaxation, 128 runs (164 atoms): 140 to 1,223 s each on 16 vCPUs (AMD EPYC, Intel Xeon).", "HSE06 single point, 4 runs (164 atoms): 433 to 554 s each on 16 vCPUs (AMD EPYC)."]}